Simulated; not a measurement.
{"formula": "Ra3Np2N6", "space_group": "I4/mmm", "property": "plasma frequency and Fermi velocity", "method": {"name": "r²SCAN", "program": "The DFT code and BoltzTraP2 26.3.1", "known_error": "In our tests on 28 metals, its plasma frequencies missed the measured ones by 13% in the median and were mostly too high, most of all in the magnets Fe and FeSn, at 1.7 and 2.6 times the measured."}, "notes": ["BoltzTraP2 interpolated the bands from 616 irreducible k-points. The sums over the Fermi surface are at 300 K, without spin–orbit coupling. The plasma frequency is Drude's, unscreened. All electrons are taken to have one mean free path λ, which isn't calculated. Correlations that make electrons heavier are left out.", "In reality an actinide's 5f bands are much changed by spin–orbit coupling and by correlation, which are left out, so these figures are only a rough guide wherever those bands reach the Fermi level.", "These are the figures of the magnetic order that is given, and can change much with that order.", "The remaining notes are on the crystal's structure and ground state.", "Nearly all the compounds of Ra from which the hull is built are copies of like elements' compounds, so a missing competing phase is likelier than usual.", "A partly filled 5f shell has several states in r²SCAN, and a calculation can end in one that is up to 0.1 eV per atom above the lowest, with another gap and another ranking of the magnetic orders. In our tests, r²SCAN's volumes for metals with moments on uranium, plutonium or americium ran from 6% too small to 15% too large.", "The ground state's moments on neptunium are the spins alone, without the orbital moments that spin–orbit coupling brings. The real moments on neptunium, and their order, may be quite different, and in many such metals they vanish.", "DFT can miss strong correlation in the 5f bands of neptunium, so the real states at the Fermi level may be quite different.", "r²SCAN can give a metal moments that are too large, or that the real one lacks, and can choose the wrong order."], "values": {"plasma_frequency_eV": 1.78, "rms_fermi_velocity_1e5_m_per_s": 2.02, "resistivity_times_mean_free_path_1e-16_ohm_m2": 33.0, "lowest_plasma_frequency_eV": 0.46, "highest_plasma_frequency_eV": 2.15, "resistivity_times_mean_free_path_along_best_axis_1e-16_ohm_m2": 22.5, "resistivity_times_mean_free_path_along_worst_axis_1e-16_ohm_m2": 449}, "structure": {"cell": {"a": 4.335, "c": 23.081}, "sites": [["Ra", "2a", 0, 0, 0], ["Ra", "4e", 0, 0, 0.1865], ["Np", "4e", 0, 0, 0.4024], ["N", "4e", 0, 0, 0.3167], ["N", "8g", 0, 0.5, 0.091]], "relaxed_in": "r²SCAN", "starting_structure": "a guess, made by putting other elements into another crystal's structure, with its cell estimated from like compounds, by learned potentials and a fit to DFT's volumes"}, "ground_state": {"method": "r²SCAN", "program": "dft", "energy_above_hull_meV_per_atom": 36, "magnetic_order": "antiferromagnetic"}, "notes_on_the_results": {"notes": ["The plasma frequency is 2.15 eV in the ab plane and 0.46 along c, with a root mean square of 1.78. On their own k-mesh, these sums have 0.59 states per eV and atom at the Fermi level.", "The resistivity times λ is 22.5 × 10⁻¹⁶ Ω m² in the ab plane and 449 along c, with a harmonic mean of 33.0."]}, "run_times": {"this_property": ["r²SCAN single point with band energies, 8 runs (22 atoms, 256 k-points, spin-polarised): from 17 min (bands at 112 k-points) to 41 min (bands at 240 k-points) on 32 vCPUs, summing to 4.5 h.", "BoltzTraP2, band interpolation and Boltzmann transport, 4 runs (22 atoms, 20 bands): from 3 s (43 irreducible k-points) to 6 s (616 irreducible k-points) on 4 vCPUs (Intel Xeon), summing to 16 s.", "Together these used 144 vCPU-hours."]}}